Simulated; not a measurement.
{"formula": "Sr3LaCr2O8", "space_group": "Amm2", "property": "refractive index and optical absorption", "method": {"name": "r²SCAN+U by independent particles, moved to HSE06's gap, without excitons, local fields, phonons or spin–orbit coupling", "program": "dft", "known_error": "We have no test on magnets, and in our tests on 54 other crystals with direct gaps over 1.2 eV, it missed the refractive index measured below the gap by 3% on average."}, "notes": ["HSE06 can hold up moments and open a false gap in a compound that is really a metal, as many with one d electron or a mixed valence are.", "The onsets share the error of HSE06's gap. In our tests on 44 magnetic insulators of 3d metals, HSE06 missed the measured gap, mostly an edge of absorption, by 0.7 eV on average, and was usually too wide.", "The remaining notes are on the crystal's structure and ground state.", "In our tests on oxides, the gap in r²SCAN with a U missed measured ones by 0.5 eV on average, and was about as often too wide as too narrow.", "r²SCAN+U can choose the wrong magnetic order, or give one to a crystal that really has none."], "caution": "Some of these results are doubtful; see the notes after them.", "values": {"refractive_index_at_long_wavelengths": 2.28, "electronic_permittivity": 5.24, "refractive_index_at_589_nm": 2.19, "refractive_index_at_589_nm_by_polarisation": {"along a": 1.76, "along b": 1.76, "along c": 2.16}, "birefringence_at_long_wavelengths": 0.522, "birefringence_at_589_nm": 0.097, "abbe_number": null, "onset_of_direct_absorption_at_1_per_μm_eV": 1.98, "onset_above_band_gap_eV": 0.08, "onset_of_direct_absorption_at_10_per_μm_eV": 1.98, "direct_absorption_at_589_nm_per_μm": 29, "efficiency_of_an_ideal_solar_cell_0.5_μm_thick_by_direct_absorption_percent": 19.8}, "structure": {"cell": {"a": 5.384, "b": 5.399, "c": 12.587}, "sites": [["Sr", "2a", 0, 0, 0], ["Sr", "2a", 0, 0, 0.2888], ["Sr", "2b", 0.5, 0, 0.4977], ["La", "2b", 0.5, 0, 0.7863], ["Cr", "2a", 0, 0, 0.6409], ["Cr", "2b", 0.5, 0, 0.1414], ["O", "2a", 0, 0, 0.4845], ["O", "2a", 0, 0, 0.8045], ["O", "2b", 0.5, 0, 0.3023], ["O", "2b", 0.5, 0, 0.9755], ["O", "8f", 0.2492, 0.2441, 0.6452]], "relaxed_in": "r²SCAN+U (U = 1 eV on Cr)", "starting_structure": "a guess, made by putting other elements into another crystal's structure, and relaxing or resizing it with learned potentials"}, "ground_state": {"method": "r²SCAN+U", "program": "dft", "energy_above_hull_meV_per_atom": 0, "magnetic_order": "antiferromagnetic"}, "notes_on_the_results": {"notes": ["Every transition is moved up by 1.37 eV, which makes the least direct gap 1.98 eV, as in HSE06. The band gap in HSE06 is 1.90 eV, and without phonons nothing is absorbed between the two.", "The transition across r²SCAN+U's least direct gap is weak: its Kane energy 2|p|²/m is 0.39 eV, as a mean over polarisations (0.59 along a, 0.58 along b and 0.00 along c). No transition at that point up to 3.0 eV higher has a mean Kane energy of 1 eV. But absorption is strong just above that gap, so the transition across the least direct gap doesn't describe the edge.", "Some polarisation reaches 1 per μm at 1.98 eV, and at 2.34 eV all of them do, a spread of 0.36 eV. By axis, it is first reached at 1.98 eV along a, 1.98 eV along b and 2.03 eV along c.", "Up to 9 eV, the mean ε₂, smoothed by 0.1 eV, has 5 peaks, of which the lowest in energy and the most prominent are 8.3 at 2.0 eV, 1.8 at 4.0 eV, 4.2 at 6.2 eV and 5.1 at 8.0 eV.", "Light of 589 nm lies above the direct gap, so the index there is the real part of a complex one, which we haven't tested and which can change fast with the wavelength. The mean index doesn't rise from 656 nm to 486, where it is 3.08 and 1.57, so it has no Abbe number.", "The mean indices, the absorption, its onsets and the efficiency are from n and k averaged over the three principal polarisations, whose permittivities are the eigenvalues of the complex tensor. The electronic permittivity is the mean of those eigenvalues in the static limit, and so needn't be the mean index squared. At 589 nm the three polarisations have indices of 2.16, 2.16 and 2.25, and coefficients 4πk/λ of 84, 1.1 and 0.86 per μm. The calculated state has less symmetry than the space group, so the principal polarisations aren't those that the space group singles out, and this spectrum is that of one domain. The onsets that are given for single polarisations are for linear ones, which needn't be these. Where the polarisations differ much, a real film or powder can be far from their mean, depending on its grains' size and orientation. Strong transitions at lower photon energies push at least one polarisation's ε₁ near or below zero there. Local fields and those transitions' lifetimes would move and weaken that resonance, so the values at this wavelength are only rough.", "Sunlight (AM1.5G) offers 17.0 mA/cm² above the band gap of 1.90 eV, of which a film 500 nm thick on a mirror, with no reflection at its front, absorbs 13.5 by direct transitions. With only the radiative loss of a perfect absorber with that gap, a film's efficiency would be 19.8%. That is as uncertain as the absorption near the edge.", "The shift exceeds the gap that it corrects, so the strength of the absorption near the edge is uncertain. Where that absorption is strong, the index is uncertain too, even at long wavelengths. In a magnet one shift for all transitions is crude, and those within an ion's own shell, which colour many such crystals, are missing. Its magnetic order, with its orbitals, has less symmetry than the given structure, and so adds to any difference between polarisations. Domains, or warmth, would average that part out. r²SCAN+U misplaces the f levels of La, so the transitions from or to them are unreliable.", "The order of its spins splits polarisations that the given structure makes alike, so the spread of the onsets is unsure, and the birefringence may owe something to that order."]}, "run_times": {"this_property": ["HSE06 single point with band energies (28 atoms, 18 k-points, bands at 10 k-points, spin-polarised): 3.7 min on 16 vCPUs (AMD EPYC).", "r²SCAN+U single point with independent-particle optics (28 atoms, 120 k-points, 60-point k-mesh for the optics, 272 bands, k·p interpolation between the k-points, spin-polarised): 5.2 min on 16 vCPUs (AMD EPYC).", "r²SCAN+U single point with independent-particle optics (28 atoms, 120 k-points, 1 k-point for the optics, 110 empty bands, spin-polarised): 6.6 min on 16 vCPUs (AMD EPYC).", "Together these used 4.1 vCPU-hours."]}}